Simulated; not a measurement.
{"formula": "Rb3MgPa3S8", "space_group": "R-3m", "property": "band gap", "method": {"name": "HSE06, without phonons or spin–orbit coupling", "program": "dft", "known_error": "In our tests HSE06 and r²SCAN disagreed on which magnets are half-metals, as on Co₂MnSi and Co₂FeSi, and we have no test of one spin's gap against measurement."}, "notes": ["HSE06 exaggerates a metal's splitting of the spins, and can make a half-metal of one that really has no such gap, or no moments.", "The calculation keeps the crystal's symmetry, so it could miss a gap that needs orbitals or charges to order, or atoms to pair.", "The remaining notes are on the crystal's structure and ground state.", "Few compounds of Pa have been made, so a missing competing phase is likelier than usual.", "A partly filled 5f shell has several states in r²SCAN, and a calculation can end in one that is up to 0.1 eV per atom above the lowest, with another gap and another ranking of the magnetic orders.", "r²SCAN puts the filled 5f levels of protactinium too high and the empty ones too low, which can close a gap, and then makes its magnetic order unreliable.", "r²SCAN+rVV10 can give a metal moments that are too large, or that the real one lacks, and can choose the wrong order."], "caution": "Some of these results are doubtful; see the notes after them.", "structure": {"cell": {"a": 7.986, "c": 23.318}, "sites": [["Rb", "9d", 0.5, 0, 0.5], ["Mg", "3a", 0, 0, 0], ["Pa", "9e", 0.5, 0, 0], ["S", "6c", 0, 0, 0.2676], ["S", "18h", 0.1636, 0.8364, 0.0628]], "relaxed_in": "r²SCAN+rVV10", "starting_structure": "a calculated one from the Alexandria database"}, "values": {"band_gap_eV": 0.0, "gap_of_one_spin_eV": 3.45}, "ground_state": {"method": "r²SCAN+rVV10", "program": "dft", "energy_above_hull_meV_per_atom": 68, "band_gap_eV": 0.0, "band_gap_with_spin_orbit_eV": 0.0, "magnetic_order": "ferromagnetic", "kind_of_order_is_decided_in_this_method": false}, "notes_on_the_results": {"notes": ["It is a half-metal in HSE06: the minority spin has a gap of 3.45 eV, with the Fermi level about 3.3 eV above the gap's lower edge.", "HSE06's state is the lower of two that were found with the d or f orbitals filled differently, by 8 meV per atom.", "In r²SCAN+rVV10 it is a half-metal too.", "The remaining notes are on the crystal's structure and ground state.", "The ground state's moments on protactinium are the spins alone, without the orbital moments that spin–orbit coupling brings. The real moments on protactinium, and their order, may be quite different, or they may vanish.", "The magnetic order is undecided, since the lowest states are too close to rank with confidence.", "Spin–orbit coupling takes the ground state's density of states at the Fermi level from 0.50 to 0.63 per eV per atom."]}, "run_times": {"this_property": ["HSE06 single point with band energies (15 atoms, 50 k-points, bands at 4 k-points, spin-polarised): 11 min on 16 vCPUs (Intel Xeon).", "HSE06 single point with band energies (15 atoms, 50 k-points, bands at 4 k-points, spin-polarised): 5.9 min on 32 vCPUs (Intel Xeon).", "PBEsol+U single point, 3 runs (15 atoms, 2×2×2 k-mesh, spin-polarised): 8 to 39 s each on 4 vCPUs (AMD EPYC), summing to 63 s.", "PBEsol+U search for the lowest filling of the orbitals (15 atoms, 2×2×2 k-mesh, spin-polarised, light settings): 4.1 min on 4 vCPUs (AMD EPYC).", "Together these used 6.5 vCPU-hours."]}}